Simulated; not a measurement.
{"formula": "Nb2Co2Ir", "space_group": "P4/mbm", "property": "altermagnetism and spin splitting", "method": {"name": "r²SCAN", "program": "The DFT code and BoltzTraP2 26.3.1", "known_error": "Its classing of a given order agreed with a second analysis for all 137 antiferromagnets in our tests, and r²SCAN overstated the largest splitting by 40% in the one metal that we set against photoemission (Yang et al., arXiv:2405.12575)."}, "notes": ["The remaining notes are on the crystal's structure and ground state.", "r²SCAN puts the magnetic metals Cr, Fe and Co too low in energy beside many of their compounds, so one that has been made can seem unstable, most of all where that element is among its competing phases.", "r²SCAN can give a metal moments that are too large, or that the real one lacks, and can choose the wrong order."], "values": {"is_altermagnet": true, "largest_spin_moment_within_a_sphere_μB": 1.1, "wave_type": "d", "mean_splitting_in_the_top_1_eV_of_filled_states_eV": 0.068, "mean_splitting_in_the_bottom_1_eV_of_empty_states_eV": 0.058, "largest_splitting_in_those_filled_states_eV": 0.415, "largest_spin_polarisation_of_a_current_percent": 17, "is_clearly_below_other_sorts_of_order": null, "best_other_order_less_best_altermagnet_meV_per_magnetic_atom": 21}, "structure": {"cell": {"a": 6.762, "c": 3.086}, "sites": [["Nb", "4g", 0.1823, 0.6823, 0], ["Co", "4h", 0.3805, 0.8805, 0.5], ["Ir", "2b", 0, 0, 0.5]], "relaxed_in": "r²SCAN", "starting_structure": "a calculated one from the Alexandria database"}, "ground_state": {"method": "r²SCAN", "program": "dft", "energy_above_hull_meV_per_atom": 54, "magnetic_order": "antiferromagnetic"}, "notes_on_the_results": {"notes": ["In the calculated order, spins are parallel out to 3.09 Å, and opposed in all of the Co–Co pairs at 3.81 Å and in none at 3.84 Å. The real crystal's pattern can be another.", "It is an altermagnet, of d-wave type. No translation or inversion takes one spin's atoms to the other's, but a fourfold rotation does. So the two spins' bands are split, with a sign that changes across two surfaces through Γ. Of the orders that were searched, the best that isn't an altermagnet lies 24 meV per Co higher. That compares the best order of each sort on the structure and k-points of the search's rougher runs, and so leaves out what each gains by relaxing. An order that alternates from cell to cell is no altermagnet. For each of the 5 distinct ways to double the cell, the one that is most like this order was also run, with no atom moved from this order's own relaxed structure. The lowest of those, which alternates across the (100) planes, lies 21 meV per Co higher. The energy that is given for the best other order counts the lowest of the doubled cells too.", "The splittings leave out spin–orbit coupling, and are between each band and the same band of the other spin at its k-point. A mean splitting is over a mesh of 1,009 k-points that is skewed to keep off the planes where symmetry allows no splitting. The largest splitting found in the top 1 eV of the filled states is 0.42 eV, between −0.25 and +0.17 eV from the Fermi level, at a point near k = (0.32, 0.22, 0.33). Bands are paired in order of energy, which understates a splitting where they cross. By BoltzTraP2, at 300 K and with one relaxation time for both spins, a current is polarised by up to 17%, one way along [1 1 0] and the other way along [1 −1 0]. Here k is in the reciprocal axes of the conventional cell."]}, "run_times": {"this_property": ["r²SCAN single point with band energies (10 atoms, 648 k-points, bands at 504 k-points, spin-polarised): 22 s on 16 vCPUs (AMD EPYC).", "BoltzTraP2, band interpolation and Boltzmann transport for one spin (10 atoms, 8 bands, 240 irreducible k-points): 3 s on 16 vCPUs (AMD EPYC).", "r²SCAN single point (10 atoms, 320 k-points, spin-polarised): 28 s on 4 vCPUs (AMD EPYC).", "r²SCAN single point, 5 runs (20 atoms, 160 k-points, spin-polarised): 18 to 39 s each on 16 vCPUs (AMD EPYC), summing to 2.5 min.", "Together these used 48 vCPU-minutes."]}}